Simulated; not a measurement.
{"step": "cyclo[C(CH2CH3)(SiI2)CHCHCHCH]* → (EtCp)* + SiI2*", "abbreviations": {"EtCp": "ethylcyclopentadienyl, C7H9"}, "face": "δ-Ni₂Si(100)", "about": "Part of a network of reactions for the thermal atomic layer deposition of Ni2Si on itself. The slab was cut from the crystal at rev-vdW-DF2's lattice (a = 5.016, b = 3.715, c = 7.040 Å), and is 6.9 Å thick, with its lowest 44% of atoms held and Ni outermost. In rev-vdW-DF2 it had the lowest surface energy, by only 1 to 3%, of 57 endings of 9 low-index faces that aren't polar, each in its smallest cell, at chemical potentials midway between those of the film's equilibria with its two neighbouring solids. In rev-vdW-DF2's tests of this slab with Cl, CO and an adatom, a finer k-mesh than the energies' moved an energy of adsorption by up to 0.007 eV (0.5%), a wider cell (where the site was the same) by 0.009 eV (0.7%), and more held layers by 0.07 eV (5.0%), where the percentages are of those energies' mean size. The film is taken to be this form of the crystal, though it may grow in another, or be amorphous.", "method": "Plane-wave PAW DFT in our DFT code. rev-vdW-DF2 made the structures and vibrations, from starts that learned potentials proposed, and r²SCAN+rVV10, optB88-vdW and RPBE are single points on those structures. optB88-vdW is close kin to rev-vdW-DF2, so their agreement shows little, and RPBE has no dispersion, so it binds large fragments too weakly. A star marks what is adsorbed. Each fragment is alone in its cell on a clean face, where a film that grows is crowded and rough. Energies are electronic, with no zero-point energy unless they say so. The slab is Ni72Si36, with its lowest 48 atoms held, in a cell of 1.57 nm² by 25 Å, with a dipole correction. Its k-mesh is 2×2 shifted for structures and 2×2 shifted for energies, which are extrapolated from a Gaussian smearing of 0.2 eV. Each energy had a search for lower electronic states. rev-vdW-DF2's also tested for a magnet, and the other methods have spin only where it found one. Reactants and products are each at their lowest found, and apart, from runs that aren't among those timed here.", "search": "The learned potential PET-MAD began 36 scans and 80 guesses with the bonds half made, and refined the lowest.", "known_errors": ["Against 9 binding energies of H, O and small molecules on Ru, Rh and Ir, derived from measurements, the mean absolute error was 0.33 eV (29% of the mean size) in rev-vdW-DF2, 0.49 (43%) in r²SCAN+rVV10, 0.33 (29%) in optB88-vdW and 0.29 (25%) in RPBE. In rev-vdW-DF2, all of them were too strong. RPBE's error is mostly that of NH₃ and two alkanes, which it binds too weakly or not at all. In rev-vdW-DF2, 7 differences between them of over 0.2 eV (0.61 on average) were 25% off, and 100% had the right sign. So rev-vdW-DF2 missed our pass mark (0.2 eV and 25%, with differences under 50% off and 85% right in sign). Trends between faces are barely tested. No measured case had a halogen, a precursor or a large ligand, or was on Mo or a compound.", "A random 162 steps were searched again on PET-MAD alone, about three times as hard and from another seed. In rev-vdW-DF2 its top was over 0.1 eV lower (about 14% of a typical barrier) in 24, and that much higher in 11. Only 10 of the lower ones were converged saddles that lead to the products, and those were at most 0.5 eV lower.", "As a test of the program alone, VASP made r²SCAN+rVV10 single points on the same structures for 1099 steps of smaller fragments without spin. Its barriers differed from our DFT code's by a mean 0.004 eV (0.6% of their mean size), and by at most 0.03."], "outcome": "Its barrier is unknown, which doesn't show that the step is slow. The search with the potential found no path from these reactants to these products.", "reaction_energy_eV": {"rev-vdW-DF2": -0.63, "r²SCAN+rVV10": -0.59, "optB88-vdW": -0.56, "RPBE": -0.49, "range": "0.14 eV, 25% of their mean size (0.07 eV without RPBE)", "signs": "agree"}, "notes": ["Whatever has over nine atoms other than H is in a wider cell than the rest. Each energy is taken against its own cell's clean slab."], "doubts": ["Some of these results are doubtful; see the notes after them."], "notes_on_the_results": {"doubts": ["SiI2* is 0.12 eV higher in rev-vdW-DF2 in the lowest pose found with no bond past the usual limit."]}, "run_times": ["a search for a fragment's poses with the learned potential PET-MAD (127 atoms): 1,565 s on 16 vCPUs (AMD EPYC).", "a search for a step's saddles with the learned potential PET-MAD (127 atoms): 7,248 s on 16 vCPUs (Intel Xeon)."]}